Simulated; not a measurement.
{"series": "Sn in place of Ge at the dislocations of Ge", "what_changes": "the dislocation", "about": "These values are gathered from the members' own records, and the series may have further members that aren't given here. A pair of members is compared in the methods that have both. The methods disagree on it if two put it in opposite orders, each by more than any stated margin, and it's otherwise too close to tell if one is within that margin. Signs are counted likewise. A percentage is null where the mean size is within the margin. Agreement between methods doesn't show that they're right.", "quantities": [{"quantity": "the binding energy at the best place found, with the Fermi level at mid-gap unless a note says otherwise, in eV (positive for attraction)", "methods_and_checks": ["Plane-wave PAW DFT, on periodic arrays of dislocations 1 to 4 nm apart. r²SCAN relaxed the structures, and the other methods are single points. This kind of calculation missed its small check against measurements. In Si, r²SCAN binds neutral O 44% and neutral B 90% more strongly than measured, and neutral Au 53% more weakly, though measurements average over sites. A weaker check of sites, mostly against images of nitride alloys, passed with 9 of 10: in eight cases in GaN, AlN and diamond (four from one experiment) r²SCAN puts the solute on the observed side of the core, as its size alone would, and in GaN it picks the dislocation that gathers more Al, but not the one that gathers more Mg. Binding energies in other hosts, and the charge levels, are unchecked."], "members": [{"member": "30° Shockley partial", "note": "Its record lists doubts.", "r²SCAN": 0.24, "HSE06": 0.24, "dielectric-dependent r²SCAN hybrid": 0.25}, {"member": "90° Shockley partial (double period)", "note": "Its record lists doubts.", "r²SCAN": 0.36, "HSE06": 0.36, "dielectric-dependent r²SCAN hybrid": 0.37}, {"member": "90° Shockley partial (single period)", "note": "Its record lists doubts.", "r²SCAN": 0.35, "HSE06": 0.35, "dielectric-dependent r²SCAN hybrid": 0.36}, {"member": "Lomer edge dislocation", "note": "Its Fermi level is 12% of the way up the gap. In r²SCAN the clean cell would itself take up charge at that Fermi level, so the neutral line isn't the true reference there. Its record lists other doubts.", "r²SCAN": 0.68, "HSE06": 0.67, "dielectric-dependent r²SCAN hybrid": 0.69}, {"member": "perfect screw dislocation (glide set)", "note": "Its Fermi level is 48% of the way up the gap. In r²SCAN the clean cell would itself take up charge at that Fermi level, so the neutral line isn't the true reference there. Its record lists other doubts.", "r²SCAN": 0.21, "HSE06": 0.21, "dielectric-dependent r²SCAN hybrid": 0.21}], "agreement": {"margin": 0.03, "all methods": {"on_each_member's_sign": {"agree": 5, "disagree": 0}, "on_each_pair's_order": {"agree": 8, "disagree": 0, "too_close_to_tell": 2}}, "HSE06 against r²SCAN": {"on_each_member's_sign": {"agree": 5, "disagree": 0}, "on_each_pair's_order": {"agree": 8, "disagree": 0, "too_close_to_tell": 2}, "mean_difference": -0.002, "mean_absolute_difference_as_percent_of_the_mean_size": 0.5, "mean_absolute_difference_in_changes_between_members_as_percent_of_their_mean_size": 1.9}, "dielectric-dependent r²SCAN hybrid against r²SCAN": {"on_each_member's_sign": {"agree": 5, "disagree": 0}, "on_each_pair's_order": {"agree": 8, "disagree": 0, "too_close_to_tell": 2}, "mean_difference": 0.008, "mean_absolute_difference_as_percent_of_the_mean_size": 2.2, "mean_absolute_difference_in_changes_between_members_as_percent_of_their_mean_size": 1.9}}}]}